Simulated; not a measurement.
{"formula": "Sr3Nb2O7", "space_group": "I4/mmm", "property": "optical response and colour of a metal", "method": {"name": "r²SCAN", "program": "dft", "known_error": "In our tests on 21 metals, its reflectance near 633 nm missed the measured one by 4 percentage points in the median, but by 19 to 28 in copper, TiN and AuAl₂, and in an earlier test by 38 in VN."}, "notes": ["The spectrum is that of independent particles, without local fields or spin–orbit coupling. The free electrons' damping isn't calculated, but taken as 0.1 eV. The transitions between bands are smeared by 0.1 eV, and their lifetimes, which would smooth peaks and dips, are left out.", "A reflectance is a flat surface's at normal incidence, and the colour is that of its mirror reflection in daylight. They and ε are means over polarisations. The film is free-standing and has that mean ε, and the sunlight is AM1.5G. The sphere is far smaller than the wavelength, and a value for a range is a mean over photon energy. The dip is the lowest clear local minimum from 390 to 750 nm, and its place is only rough.", "Correlation, which makes the electrons of a narrow d band heavier, is left out, so the real plasma energies are probably lower.", "The lowest plasmon is taken as the first energy at which ε₁ rises through zero with an ε₂ under 2, or under 5 if that zero is sharp. The strongest peak of energy loss can lie far higher."], "values": {"unscreened_plasma_energy_of_free_electrons_eV": 3.49, "least_unscreened_plasma_energy_over_polarisations_eV": 0.75, "polarisation_of_plasmon_and_onset": "across c", "lowest_plasmon_eV": 1.94, "interband_onset_eV": null, "width_of_clear_window_above_plasmon_eV": 2.46, "reflectance_percent": {"450 nm": 4, "550 nm": 3, "633 nm": 32, "650 nm": 49}, "permittivity_at_633_nm": {"ε1": -0.1, "ε2": 0.45}, "dip_in_reflectance": {"wavelength_nm": 490, "reflectance_percent": 2}, "interband_ε2": {"0.5 eV": 0.73, "0.75 eV": 4.6, "1 eV": 19, "1.25 eV": 5.1, "1.5 eV": 0.55, "2 eV": 0.39, "3 eV": 0.35, "5 eV": 1.8}, "plasmonic_quality_−ε1/ε2_at_633_nm": 0.22, "colour_CIELAB": {"L*": 31, "a*": 44, "b*": 14, "C*": 46}, "sunlight_absorbed_by_an_opaque_piece_percent": 47, "daylight_through_a_10_nm_film_percent": 93, "width_of_hyperbolic_range_eV": 0.57, "absorption_of_a_small_sphere_in_water_um2_per_um3": {"400 to 700 nm": 5.8, "700 to 1350 nm": 46}, "mean_interband_ε2_from_800_to_2500_nm": 6.8}, "structure": {"cell": {"a": 4.022, "c": 20.754}, "sites": [["Sr", "2a", 0, 0, 0], ["Sr", "4e", 0, 0, 0.1862], ["Nb", "4e", 0, 0, 0.4024], ["O", "2b", 0, 0, 0.5], ["O", "4e", 0, 0, 0.3027], ["O", "8g", 0, 0.5, 0.0969]], "relaxed_in": "r²SCAN", "starting_structure": "a calculated one, made by putting other elements into a structure from the Materials Project or the Crystallography Open Database and relaxing it with the learned potential PET-OMat"}, "ground_state": {"method": "r²SCAN", "program": "dft", "energy_above_hull_meV_per_atom": 12, "magnetic_order": "none"}, "notes_on_the_results": {"notes": ["The free electrons' plasma energy is 3.49 eV (4.2 across c and 0.8 along c). The plasmon is given for light polarised across c, where the crystal conducts best. With the transitions between bands, the lowest plasmon lies at 1.94 eV, where that polarisation's ε₁ rises through zero and ε₂, with the free electrons' part, is 0.51. By axis, the lowest plasmons are: 1.94 eV across c and 2.04 eV (a zero at 0.14 eV is too damped) along c.", "Up to 8 eV, the mean ε₂ of the transitions between bands has local peaks of 19 at 1.0 eV, 0.59 at 2.2 eV, 0.56 at 3.2 eV and 4.9 at 6.0 eV. For light polarised across c, the ε₂ of the transitions between bands is already over 1 at 0.3 eV, the lowest energy that is looked at, so no onset is given. But it falls under 1 higher up. Counting only energies below 5 eV, it stays there longest from 0.41 eV, and that stretch ends at 4.40 eV. It stays under 1 from the plasmon up to 4.40 eV, which is a clear window of 2.46 eV.", "At 633 nm, by axis, ε is 0.12 + 0.56i across c and −0.53 + 0.23i along c. Depending on the polarisation, it reflects 14% across c and 68% along c, a contrast of 53 points by the unrounded values.", "Between 0.5 and 5 eV, a small sphere of it in water absorbs with its most prominent peak at 1.71 eV, where its cross-section for each volume is 569 μm² per μm³ and ε is −3.5 + 0.04i for the polarisation that absorbs most. The sphere's plasmon needs ε₁ near −3.5 and a small ε₂.", "From 0.3 eV, the lowest energy that is looked at, to 0.87 eV the crystal is hyperbolic: ε₁ is negative for one polarisation and positive for another, and in both larger in size than ε₂. The loss matters least at 0.65 eV, where ε is −38 + 6.7i across c and 30 + 4.8i along c. Its upper end is set by the positive ε₁, and just beyond it ε is 37 + 38i along c."]}, "run_times": {"this_property": ["r²SCAN single point with independent-particle optics (12 atoms, 512 k-points, 78 empty bands): 15 min on 4 vCPUs (AMD EPYC)."]}}